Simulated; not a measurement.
{"material": "amorphous Tm₀.₈Nb₀.₂O₁.₇ on InP", "family": "amorphous insulators on silicon, germanium and other cubic channels", "design": {"channel": "InP", "host": "Tm", "guest": "Nb", "share": 0.2, "nitrogen": 0}, "what": "one cell of amorphous Tm₀.₈Nb₀.₂O₁.₇", "formula": "Nb7Tm29O61", "method": "Quenched from the melt with the learned potential PET-MAD, which also gave the vibrations, and relaxed with its cell in r²SCAN (our DFT code). The gap with vibrations is from one snapshot, so its difference from the gap at rest is noisy. A gap is at Γ. It passes over one filled level for every 20 anions, and up to as many empty ones that are spread over fewer than ten atoms. The optical permittivity is from r²SCAN in VASP.", "check_against_measurements": {"summary": "This method failed its check, against internal photoemission from one group on 12 channels and photoemission from seven groups on silicon. Between channels, a change in the insulator's conduction edge over the channel's valence edge was 0.68 eV off (root mean square), where 0.5 was allowed and predicting no change gives 0.70. A change of insulator was 0.69 eV off for electrons, against 0.64, and 0.87 for holes, against 0.92. Without silica, both were about twice as far off as predicting no change. Against internal photoemission, the conduction edges of insulators other than silica lay 0.5 eV too low on silicon, on average, and 0.5 eV too high on germanium. Barriers for holes were 0.7 eV too high on average, and Al₂O₃'s and HfO₂'s on silicon 0.9 to 2.3 eV too high. Nine of the alloy channels weren't compared, SiGe among them. The channel's gap, which the barrier for electrons subtracts, is unchecked, as are the density, the permittivity and the bonds.", "properties": {}}, "known_limit": "Where our DFT code holds a lanthanide's 4f shell in the core, it uses pslibrary's PAW files with an added f projector. That projector was set by agreement with VASP, so a repeat in VASP isn't wholly independent.", "caveats": ["The learned potential treated Tm as Lu. DFT has Tm with its 4f shell in the core, so the edges leave out any 4f levels.", "By our own rule, a cell is partly crystallised if its cations' strongest Bragg peak is over half a perfect crystal's. Glassy ones have 0.15 to 0.4 of it, and some lie between.", "The hybrid's gaps of these glasses can miss those of real films by about 2 eV either way. Silica's is 9.9 eV against a measured 8.9 (Afanas'ev and Stesmans, 2000)."], "quench_ps": 13.8, "partly_crystallised": false, "density_g_cm3": 8.013, "optical_permittivity_zz": 3.942, "gap_ev": {"r2scan": 3.669, "hse06": 4.74, "dielectric_dependent_pbe0": 5.543, "dielectric_dependent_pbe0_with_vibrations": 5.349}, "cations": {"Nb": {"anions_around": 5.429, "median_bond_angstrom": 1.942}, "Tm": {"anions_around": 6.517, "median_bond_angstrom": 2.259}}, "largest_force_left_ev_angstrom": 0.144, "structure_from_learned_potential": {"lattice_angstrom": [[11.051, 0.0, 0.0], [0.0, 11.051, 0.0], [0.0, 0.0, 11.051]], "sites_fractional": [["O", 0.1422, 0.422, 0.0026], ["Tm", 0.7859, 0.5937, 0.4566], ["O", 0.6619, 0.1423, 0.8986], ["O", 0.6109, 0.0692, 0.1143], ["Tm", 0.7594, 0.4058, 0.1949], ["Tm", 0.2487, 0.3392, 0.1679], ["O", 0.1808, 0.8849, 0.4588], ["Tm", 0.764, 0.2194, 0.7578], ["O", 0.0678, 0.008, 0.1969], ["O", 0.8055, 0.0464, 0.3736], ["Tm", 0.8878, 0.7454, 0.7212], ["O", 0.594, 0.6364, 0.487], ["O", 0.3346, 0.1582, 0.2343], ["O", 0.9081, 0.903, 0.5884], ["O", 0.9717, 0.652, 0.5525], ["Tm", 0.9609, 0.4724, 0.6721], ["Tm", 0.7514, 0.7474, 0.1812], ["Tm", 0.0108, 0.8379, 0.0292], ["O", 0.8663, 0.1596, 0.5992], ["Tm", 0.7319, 0.2943, 0.4755], ["O", 0.0903, 0.2418, 0.2754], ["O", 0.9015, 0.4202, 0.0577], ["Tm", 0.0249, 0.5628, 0.1415], ["Nb", 0.9661, 0.1279, 0.2914], ["O", 0.6572, 0.0882, 0.6402], ["O", 0.4884, 0.7074, 0.032], ["O", 0.3736, 0.3342, 0.0006], ["O", 0.6824, 0.5716, 0.1162], ["O", 0.8974, 0.6837, 0.0645], ["Tm", 0.2565, 0.3877, 0.5993], ["Tm", 0.5131, 0.8133, 0.4221], ["O", 0.3528, 0.3184, 0.7556], ["Nb", 0.7757, 0.0695, 0.0211], ["O", 0.1501, 0.6917, 0.0397], ["O", 0.1521, 0.4759, 0.2664], ["O", 0.8192, 0.9141, 0.0675], ["O", 0.0191, 0.8146, 0.8448], ["O", 0.894, 0.5266, 0.2881], ["O", 0.8769, 0.3639, 0.8168], ["Tm", 0.5855, 0.5336, 0.6626], ["Tm", 0.0034, 0.7863, 0.4198], ["Tm", 0.5048, 0.4985, 0.051], ["Nb", 0.5864, 0.7171, 0.8847], ["O", 0.7698, 0.5873, 0.6658], ["O", 0.3398, 0.5563, 0.9001], ["O", 0.8241, 0.7611, 0.3547], ["Tm", 0.5143, 0.1981, 0.9972], ["O", 0.1659, 0.481, 0.7472], ["Tm", 0.2661, 0.6866, 0.2147], ["Tm", 0.4791, 0.2212, 0.6111], ["O", 0.3868, 0.4916, 0.2027], ["O", 0.6039, 0.3318, 0.0987], ["O", 0.1681, 0.1882, 0.0441], ["O", 0.6655, 0.4414, 0.3653], ["O", 0.2783, 0.2002, 0.5352], ["O", 0.6076, 0.5358, 0.8738], ["O", 0.0874, 0.7194, 0.2674], ["Tm", 0.0079, 0.4005, 0.3782], ["Nb", 0.2669, 0.4125, 0.8786], ["O", 0.4283, 0.0863, 0.7469], ["O", 0.1665, 0.9633, 0.9623], ["O", 0.6602, 0.8847, 0.548], ["Nb", 0.2242, 0.0326, 0.1008], ["O", 0.9655, 0.5936, 0.8228], ["O", 0.1764, 0.0064, 0.6911], ["O", 0.863, 0.4245, 0.515], ["O", 0.865, 0.2708, 0.3262], ["Nb", 0.2435, 0.8693, 0.6126], ["Tm", 0.2506, 0.0739, 0.394], ["O", 0.8716, 0.1637, 0.1228], ["O", 0.118, 0.2324, 0.799], ["O", 0.3051, 0.8891, 0.1708], ["O", 0.4303, 0.439, 0.5436], ["O", 0.2098, 0.7254, 0.6797], ["Tm", 0.546, 0.9419, 0.7133], ["O", 0.4078, 0.8718, 0.5974], ["Tm", 0.4849, 0.8961, 0.0842], ["O", 0.377, 0.0581, 0.0059], ["Tm", 0.4824, 0.5183, 0.3778], ["O", 0.886, 0.1115, 0.8934], ["O", 0.4238, 0.9926, 0.3974], ["O", 0.0434, 0.0803, 0.4364], ["O", 0.5672, 0.8934, 0.9033], ["Tm", 0.8124, 0.543, 0.9315], ["Tm", 0.9966, 0.2742, 0.9574], ["Tm", 0.0618, 0.1612, 0.6208], ["Tm", 0.2591, 0.1045, 0.8382], ["O", 0.0761, 0.3459, 0.5539], ["Nb", 0.7831, 0.0008, 0.5353], ["O", 0.3826, 0.6866, 0.3653], ["O", 0.7536, 0.7349, 0.8739], ["O", 0.5296, 0.7212, 0.7304], ["O", 0.5611, 0.2147, 0.4324], ["Tm", 0.522, 0.1056, 0.291], ["O", 0.6388, 0.3355, 0.6553], ["Tm", 0.1443, 0.6627, 0.8497], ["O", 0.5875, 0.8488, 0.2407]]}, "structure_after_r2scan": {"lattice_angstrom": [[11.021, 0.056, 0.332], [0.056, 11.018, 0.084], [0.332, 0.084, 11.148]], "sites_fractional": [["O", 0.1564, 0.4415, 0.0105], ["Tm", 0.7873, 0.6295, 0.4719], ["O", 0.6481, 0.1509, 0.9377], ["O", 0.6049, 0.0521, 0.1428], ["Tm", 0.7657, 0.3946, 0.1982], ["Tm", 0.2479, 0.3624, 0.1707], ["O", 0.1874, 0.8594, 0.4285], ["Tm", 0.7468, 0.2219, 0.783], ["O", 0.0512, 0.0415, 0.1592], ["O", 0.8488, 0.0312, 0.3788], ["Tm", 0.8926, 0.765, 0.7301], ["O", 0.5854, 0.6228, 0.4962], ["O", 0.3161, 0.1696, 0.2038], ["O", 0.9223, 0.9508, 0.5954], ["O", 0.9493, 0.7105, 0.5416], ["Tm", 0.9496, 0.4732, 0.6686], ["Tm", 0.7727, 0.7287, 0.1807], ["Tm", 0.0203, 0.8496, 0.0352], ["O", 0.8519, 0.1848, 0.6062], ["Tm", 0.7379, 0.3121, 0.4877], ["O", 0.0807, 0.2775, 0.2495], ["O", 0.9101, 0.4194, 0.0462], ["Tm", 0.0239, 0.5631, 0.1234], ["Nb", 0.973, 0.1438, 0.2828], ["O", 0.6987, 0.0326, 0.7217], ["O", 0.4808, 0.7013, 0.047], ["O", 0.3892, 0.3571, 0.0105], ["O", 0.6939, 0.5668, 0.1147], ["O", 0.9072, 0.6839, 0.0407], ["Tm", 0.2334, 0.3473, 0.6196], ["Tm", 0.5053, 0.7904, 0.4207], ["O", 0.3428, 0.2862, 0.7713], ["Nb", 0.772, 0.0791, 0.0362], ["O", 0.1603, 0.6995, 0.0434], ["O", 0.1508, 0.5235, 0.2637], ["O", 0.8186, 0.9199, 0.0772], ["O", 0.0276, 0.8162, 0.8453], ["O", 0.8806, 0.548, 0.2767], ["O", 0.8651, 0.3715, 0.8106], ["Tm", 0.5805, 0.5304, 0.6805], ["Tm", 0.9712, 0.855, 0.4047], ["Tm", 0.518, 0.4987, 0.076], ["Nb", 0.5757, 0.7155, 0.8951], ["O", 0.7633, 0.5933, 0.6731], ["O", 0.3449, 0.5567, 0.8499], ["O", 0.7978, 0.7896, 0.3573], ["Tm", 0.4996, 0.1991, 0.0667], ["O", 0.1423, 0.4411, 0.7782], ["Tm", 0.2239, 0.7239, 0.2376], ["Tm", 0.4749, 0.2134, 0.5969], ["O", 0.402, 0.4476, 0.2294], ["O", 0.6214, 0.3372, 0.0989], ["O", 0.1837, 0.205, 0.9887], ["O", 0.64, 0.4088, 0.3609], ["O", 0.2962, 0.1846, 0.5176], ["O", 0.6045, 0.5334, 0.8847], ["O", 0.0384, 0.78, 0.2372], ["Tm", 0.008, 0.4233, 0.3729], ["Nb", 0.2857, 0.409, 0.885], ["O", 0.4279, 0.0688, 0.7137], ["O", 0.1789, 0.9642, 0.9554], ["O", 0.6574, 0.8975, 0.5354], ["Nb", 0.2257, 0.0587, 0.0818], ["O", 0.9611, 0.6004, 0.8073], ["O", 0.1765, 0.9793, 0.6655], ["O", 0.861, 0.4546, 0.5062], ["O", 0.8715, 0.282, 0.342], ["Nb", 0.2308, 0.838, 0.5884], ["Tm", 0.2924, 0.0582, 0.3681], ["O", 0.828, 0.1678, 0.1614], ["O", 0.1095, 0.2047, 0.7485], ["O", 0.2905, 0.9178, 0.1845], ["O", 0.4136, 0.412, 0.5588], ["O", 0.1933, 0.6958, 0.6661], ["Tm", 0.5369, 0.9175, 0.7094], ["O", 0.397, 0.85, 0.5841], ["Tm", 0.4782, 0.8962, 0.0985], ["O", 0.3842, 0.0582, 0.9959], ["Tm", 0.4681, 0.5011, 0.3947], ["O", 0.8864, 0.14, 0.9158], ["O", 0.4675, 0.9878, 0.3759], ["O", 0.0765, 0.0827, 0.4033], ["O", 0.5426, 0.8869, 0.9058], ["Tm", 0.8074, 0.5446, 0.9302], ["Tm", 0.0151, 0.2984, 0.9177], ["Tm", 0.0436, 0.1237, 0.5968], ["Tm", 0.2569, 0.0941, 0.8123], ["O", 0.0684, 0.35, 0.5393], ["Nb", 0.7688, 0.0254, 0.5645], ["O", 0.3751, 0.6785, 0.3555], ["O", 0.7435, 0.7386, 0.8795], ["O", 0.5241, 0.7168, 0.7392], ["O", 0.643, 0.1365, 0.4845], ["Tm", 0.6567, 0.9988, 0.3168], ["O", 0.6288, 0.3274, 0.665], ["Tm", 0.1403, 0.6533, 0.8511], ["O", 0.5968, 0.8267, 0.2384]]}, "run_times": ["r²SCAN and HSE06 on the channel's crystal in our DFT code (8 atoms): 28 s on 16 vCPUs (AMD EPYC).", "melt, quench and vibrations of the glass with PET-MAD, 6 runs (97 atoms): 1,325 to 2,399 s each on 4 vCPUs (AMD EPYC, Intel Xeon).", "r²SCAN relaxation of the glass in our DFT code, 6 runs (97 atoms): 447 to 767 s each on 16 vCPUs (AMD EPYC, Intel Xeon).", "levels of the glass in our DFT code, once with HSE06 and twice with dielectric-dependent PBE0, 6 runs (97 atoms): 225 to 471 s each on 16 vCPUs (AMD EPYC, Intel Xeon).", "melt and quench of the insulator on the channel with PET-MAD, 10 runs (235 atoms): 542 to 2,800 s each on 16 vCPUs (AMD EPYC, Intel Xeon).", "r²SCAN relaxation of the stack in our DFT code, 10 runs (235 atoms): 263 to 876 s each on 16 vCPUs (AMD EPYC, Intel Xeon)."]}